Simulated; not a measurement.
{"formula": "Rb5Hg2F12", "space_group": "C2/m", "property": "band gap", "method": {"name": "HSE06, without phonons or spin–orbit coupling", "program": "dft", "known_error": "We have no test on such magnets, and in our tests on 44 magnetic insulators of 3d metals HSE06 missed the measured gap by 0.7 eV on average."}, "notes": ["The least direct gap is taken within one spin.", "HSE06's band edges were sought on its k-mesh, at points where the ground state's bands lie at or near their edges, and where its own levels pointed to a narrower gap. So a place that symmetry doesn't fix is usually taken from those bands, and is only rough.", "HSE06 with spin–orbit coupling isn't set up here for magnets.", "Spin–orbit coupling, which is left out, may change this gap.", "Coordinates of k are in the reciprocal axes of the conventional cell.", "The remaining notes are on the crystal's structure and ground state.", "Without a U, r²SCAN can turn an insulating oxide or halide with moments into a metal.", "r²SCAN can give a metal moments that are too large, or that the real one lacks, and can choose the wrong order."], "caution": "The crystal's structure or ground state is in some doubt; see the notes after the results.", "values": {"band_gap_eV": 0.15, "gap_type": "indirect", "valence_top_at": "zone-boundary point k = (0.5, 0.5, −0.5)", "conduction_bottom_at": "zone-boundary point k = (1, 0, −0.5)", "least_direct_gap_eV": 0.18, "least_direct_gap_at": "near k = (1, 0.13, −0.5)", "band_gap_with_spin_orbit_eV": null, "sizes_of_the_largest_moments_within_atomic_spheres_μB": {"F": 0.48, "Hg": 0.16}}, "structure": {"cell": {"a": 13.373, "b": 7.28, "c": 7.936, "beta": 92.97}, "sites": [["Rb", "2a", 0, 0, 0], ["Rb", "4i", 0.2591, 0, 0.7374], ["Rb", "4i", 0.2786, 0, 0.2609], ["Hg", "4h", 0, 0.2488, 0.5], ["F", "4i", 0.0353, 0, 0.6787], ["F", "4i", 0.4877, 0, 0.3168], ["F", "8j", 0.1551, 0.2443, 0.4752], ["F", "8j", 0.1775, 0.2316, 0.0022]], "relaxed_in": "r²SCAN", "starting_structure": "a calculated one from the Alexandria database"}, "ground_state": {"method": "r²SCAN", "program": "dft", "energy_above_hull_meV_per_atom": 72, "band_gap_eV": 0.0, "band_gap_with_spin_orbit_eV": 0.0, "magnetic_order": "ferromagnetic", "kind_of_order_is_decided_in_this_method": false}, "notes_on_the_results": {"notes": ["Both edges belong to the minority spin.", "The remaining notes are on the crystal's structure and ground state.", "The magnetic order is undecided, since the lowest states are too close to rank with confidence."]}, "run_times": {"this_property": ["HSE06 single point with band energies, 3 runs (19 atoms, 48 k-points, spin-polarised): from 63 s (bands at 5 k-points) to 1.7 min (bands at 15 k-points) on 32 vCPUs (Intel Xeon), summing to 4.1 min."]}}